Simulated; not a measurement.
{"formula": "Zr2Ti3In3", "space_group": "Immm", "property": "altermagnetism and spin splitting", "method": {"name": "r²SCAN", "program": "dft", "known_error": "Its classing of a given order agreed with a second analysis for all 137 antiferromagnets in our tests, so it is as sure as the calculated order and structure."}, "notes": ["In the calculated order, spins are parallel out to 4.20 Å, and opposed in all of the Ti1–Ti1 pairs at 4.37 Å and in all of the Ti2–Ti2 pairs at 4.37 Å. An element's sites are numbered as they come in the structure. The real crystal's pattern can be another.", "The remaining notes are on the crystal's structure and ground state.", "r²SCAN can give a metal moments that are too large, or that the real one lacks, and can choose the wrong order."], "structure": {"cell": {"a": 4.204, "b": 4.371, "c": 17.735}, "sites": [["Zr", "4i", 0, 0, 0.2437], ["Ti", "2a", 0, 0, 0], ["Ti", "4j", 0.5, 0, 0.1163], ["In", "2c", 0.5, 0.5, 0], ["In", "4j", 0.5, 0, 0.3761]], "relaxed_in": "r²SCAN", "starting_structure": "a calculated one from the Alexandria database"}, "values": {"is_altermagnet": false, "largest_spin_moment_within_a_sphere_μB": 1.12}, "ground_state": {"method": "r²SCAN", "program": "dft", "energy_above_hull_meV_per_atom": 52, "magnetic_order": "antiferromagnetic"}, "notes_on_the_results": {"notes": ["It isn't an altermagnet, since a translation takes one spin's atoms to the other's, which makes the two spins' bands the same at every k-point. None of the orders that were searched is one."]}}